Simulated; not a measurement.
{"step": "SiH3OCH(CH2N(CH3)2)(CH3)* → SiH2OCH(CH2N(CH3)2)(CH3)* + H*", "face": "NiSi(010)", "about": "Part of a network of reactions for the thermal atomic layer deposition of NiSi on itself. The slab was cut from the crystal at rev-vdW-DF2's lattice (a = 5.156, b = 3.364, c = 5.600 Å), and is 6.7 Å thick, with its lowest 40% of atoms held and Ni and Si outermost. In rev-vdW-DF2 its surface energy is 16% above that of the lowest face that was tried, (111), at chemical potentials midway between those of the film's equilibria with its two neighbouring solids. In rev-vdW-DF2's tests of this slab with Cl, CO and an adatom, a finer k-mesh than the energies' moved an energy of adsorption by up to 0.01 eV (0.9%), a wider cell (where the site was the same) by 0.05 eV (3.9%), and more held layers by 0.03 eV (2.3%), where the percentages are of those energies' mean size. Large adsorbates in the wide cell also shift the top atoms sideways, by up to 0.5 Å, which those tests don't cover. ", "method": "Plane-wave PAW DFT in our DFT code. rev-vdW-DF2 made the structures and vibrations, from starts that learned potentials proposed, and r²SCAN+rVV10, optB88-vdW and RPBE are single points on those structures. optB88-vdW is close kin to rev-vdW-DF2, so their agreement shows little, and RPBE has no dispersion, so it binds large fragments too weakly. A star marks what is adsorbed. Each fragment is alone in its cell on a clean face, where a film that grows is crowded and rough. Energies are electronic, with no zero-point energy unless they say so. The slab is Ni40Si40, with its lowest 32 atoms held, in a cell of 1.16 nm² by 25 Å, with a dipole correction. Its k-mesh is 2×2 shifted for structures and 3×3 shifted for energies, which are extrapolated from a Gaussian smearing of 0.2 eV. Each energy had a search for lower electronic states. rev-vdW-DF2's also tested for a magnet, and the other methods have spin only where it found one. Wavenumbers are with the slab held still, so by the reduced mass the stretch of a bond to one of its atoms is too low, by up to about half where that atom is much the lighter. Reactants and products are each at their lowest found, and apart, from runs that aren't among those timed here. For a metal complex that any cycle doses, a whole silane, H2, O2, O3 and N2O, that is only among the forms in which it lands from the gas. Free molecules and solids were relaxed in rev-vdW-DF2 too, in cells and meshes of their own, and each method has one cutoff for them and the slab. Atoms count as bonded within 1.22 times the sum of their covalent radii plus 0.1 Å, and hollows of different stacking aren't told apart.", "search": "The learned potential PET-MAD began 18 scans and 40 guesses with the bonds half made, and refined the lowest, which it also tried at 24 other places. Another learned potential climbed from 32 copies of the lowest tops. DFT tried 2 of the lowest paths, and a lower one may exist. Moves between sites and conformers are taken to be faster than the step. One calculator jumped between all these structures, which is the likely cause of any warning on its trajectory's energy.", "known_errors": ["Against 15 barriers of small molecules on Ru, Rh, Ir and NiAl, derived from measurements (three are those of functionals that match molecular beams, one of them RPBE), the mean absolute error was 0.41 eV (46% of the mean size) in rev-vdW-DF2, 0.50 (55%) in r²SCAN+rVV10, 0.35 (39%) in optB88-vdW and 0.16 (18%) in RPBE. On average rev-vdW-DF2 put the 7 from the gas 0.56 eV (77%) too low, the 5 splittings on the surface 0.29 eV (31%) too low and the 3 recombinations 0.28 eV (22%) too high. In rev-vdW-DF2, 29 differences between them of over 0.2 eV (0.87 on average) were 58% off, and 86% had the right sign. So rev-vdW-DF2 missed our pass mark (0.2 eV and 25%, with differences under 50% off and 85% right in sign). RPBE met it. Trends between faces are barely tested. No measured case had a halogen, a precursor or a large ligand, or was on Mo or a silicide.", "A random 162 steps were searched again on PET-MAD alone, about three times as hard and from another seed. In rev-vdW-DF2 its top was over 0.1 eV lower (about 14% of a typical barrier) in 24, and that much higher in 11. Only 10 of the lower ones were converged saddles that lead to the products, and those were at most 0.5 eV lower.", "As a test of the program alone, VASP made r²SCAN+rVV10 single points on the same structures for 1099 steps of smaller fragments without spin. Its barriers differed from our DFT code's by a mean 0.004 eV (0.6% of their mean size), and by at most 0.03."], "outcome": "The top is a saddle that was converged on DFT's forces, with a negative curvature along its mode. DFT relaxations from its two sides gave the structures before and after it. Those could stop at 0.05 eV/Å, so either may be a shelf and no true minimum.", "top_above_the_reactants_eV": {"rev-vdW-DF2": 0.04, "r²SCAN+rVV10": 0.07, "optB88-vdW": 0.04, "RPBE": 0.06, "range": "0.03 eV, of values near zero (0.03 eV without RPBE)"}, "top_above_the_free_molecule_eV": {"rev-vdW-DF2": -1.58, "r²SCAN+rVV10": -1.95, "optB88-vdW": -1.47, "RPBE": 0.36, "range": "2.31 eV, 172% of their mean size (0.48 eV without RPBE)", "signs": "differ, but only by RPBE's"}, "reaction_energy_eV": {"rev-vdW-DF2": -0.78, "r²SCAN+rVV10": -0.97, "optB88-vdW": -0.77, "RPBE": -0.76, "range": "0.21 eV, 26% of their mean size (0.20 eV without RPBE)", "signs": "agree"}, "rates": {"about": "By transition-state theory, at kT/h over the highest in free energy of the top and the two sides, with no tunnelling, diffusion or count of equivalent paths. Where two fragments meet, a constant is per site, and is to be multiplied by both coverages. The adsorbate's atoms vibrate harmonically on a rigid slab, with imaginary modes and those under 50 cm⁻¹ raised to that, which understates the entropy of what is loosely bound.", "°C": [200, 300, 400], "forward": {"rev-vdW-DF2_zero_point_change_to_the_top_eV": -0.04, "rev-vdW-DF2_prefactor_over_the_top_at_300_°C_per_s": "9.0e+12", "log10_rate_constant_per_s": {"rev-vdW-DF2": [12.9, 13.0, 13.0], "r²SCAN+rVV10": [12.6, 12.7, 12.8], "optB88-vdW": [12.9, 12.9, 13.0], "RPBE": [12.7, 12.8, 12.9], "range": [0.3, 0.3, 0.2], "range_without_RPBE": [0.3, 0.3, 0.2]}}, "backward": {"rev-vdW-DF2_zero_point_change_to_the_top_eV": -0.06, "rev-vdW-DF2_prefactor_over_the_top_at_300_°C_per_s": "1.3e+13", "log10_rate_constant_per_s": {"rev-vdW-DF2": [5.0, 6.4, 7.5], "r²SCAN+rVV10": [2.7, 4.6, 5.9], "optB88-vdW": [5.1, 6.6, 7.6], "RPBE": [5.0, 6.5, 7.5], "range": [2.4, 2.0, 1.7], "range_without_RPBE": [2.4, 2.0, 1.7]}}, "from_the_gas": {"about": "Of an ideal gas that is trapped at every collision, and then either leaves or takes this step, on 15 sites a nm².", "collisions_per_site_and_s_at_10_Pa": [7000.0, 6400.0, 5900.0], "log10_chance_per_collision": {"rev-vdW-DF2": [0.0, 0.0, 0.0], "r²SCAN+rVV10": [0.0, 0.0, 0.0], "optB88-vdW": [0.0, 0.0, 0.0], "RPBE": [-10.3, -9.6, -9.1], "range": [10.3, 9.6, 9.1], "range_without_RPBE": [0.0, 0.0, 0.0]}}}, "in_rev-vdW-DF2": {"apart": {"SiH3OCH(CH2N(CH3)2)(CH3)*": "N to 1 Si; O to 1 Si; Si to 2 Ni and 1 Si; H to 1 Ni (×2)", "SiH2OCH(CH2N(CH3)2)(CH3)*": "N to 1 Si; O to 1 Si; Si to 1 Ni and 2 Si; H to 1 Ni", "H*": "H to 1 Si"}, "along_the_path": {"before": {"eV_against_the_top_on_the_structures_mesh": -0.04, "parting_Si20–H23_Å": 1.75, "bonded": "N to 1 Si; O to 1 Si; Si to 2 Ni and 1 Si; H to 1 Ni (×2)"}, "top": {"eV_against_the_top_on_the_structures_mesh": 0.0, "parting_Si20–H23_Å": 2.06, "bonded": "N to 1 Si; O to 1 Si; Si to 2 Ni and 1 Si; H to 1 Ni (×2)"}, "after": {"eV_against_the_top_on_the_structures_mesh": -0.16, "parting_Si20–H23_Å": 2.64, "bonded": "N to 1 Si; O to 1 Si; Si to 2 Ni and 1 Si; H to 1 Ni; H to 2 Ni"}}, "at_the_top": {"bonds_to_the_slab_Å": {"N10–Si(s)": [2.19], "O19–Si(s)": [1.94], "Si20–Ni(s)": [2.16, 2.36], "Si20–Si(s)": [2.83], "H21–Ni(s)": [1.72], "H23–Ni(s)": [1.55]}, "own_bonds_Å": {"C1–C5": 1.52, "C5–C7": 1.52, "C7–N10": 1.51, "N10–C11": 1.49, "N10–C15": 1.48, "C5–O19": 1.47, "O19–Si20": 1.8, "Si20–H21": 1.61, "Si20–H22": 1.5}, "bader_charge_e": -0.27, "bader_charges_e": {"C1": 0.02, "C5": 0.43, "C7": 0.24, "N10": -1.05, "C11": 0.27, "C15": 0.28, "O19": -1.4, "Si20": 2.08}, "work_function_eV": {"clean": 5.01, "with_it": 3.26}, "d_band_centre_of_the_bonded_atoms_when_clean_eV": -1.77, "largest_move_of_a_slab_atom_Å": 0.26, "wavenumbers_cm-1": "369i 71 78 101 134 141 175 201 216 224 239 251 290 309 336 337 370 421 438 470 478 517 544 573 657 774 782 799 880 897 969 996 1028 1068 1076 1110 1139 1149 1158 1205 1260 1296 1331 1360 1371 1377 1396 1411 1413 1423 1435 1438 1441 1441 1551 1654 2121 2811 2881 2914 2938 2943 2956 2961 2996 3001 3016 3020 3028", "structure_Å": "C1 0.00 0.00 3.52; H2 0.76 -0.78 3.69; H3 -0.44 0.28 4.49; H4 -0.79 -0.42 2.87; C5 0.63 1.22 2.86; H6 1.37 1.67 3.55; C7 -0.47 2.22 2.52; H8 -1.10 2.28 3.43; H9 -1.11 1.82 1.72; N10 -0.11 3.65 2.15; C11 -1.07 4.55 2.84; H12 -2.10 4.27 2.58; H13 -0.90 5.59 2.51; H14 -0.92 4.48 3.94; C15 1.26 4.03 2.55; H16 1.39 3.90 3.64; H17 1.41 5.09 2.29; H18 2.01 3.44 2.00; O19 1.39 0.78 1.68; Si20 2.89 -0.22 1.76; H21 2.33 -1.73 1.73; H22 3.27 -0.10 3.20; H23 4.02 1.42 1.24; Si(s) -0.60 4.02 0.05; Si(s) 1.60 1.44 -0.13; Ni(s) 3.02 -1.96 0.17; Ni(s) 3.77 0.57 -0.03"}}, "notes": ["In RPBE the reactant lies above the free molecule at this structure, so that method's rates here mean little."], "doubts": ["Some of these results are doubtful; see the notes after them."], "notes_on_the_results": {"doubts": ["On PET-MAD the molecule broke as it landed in 48 of 112 tries, so it probably also has a faster way to split than this one."]}, "run_times": ["a search for a fragment's poses with the learned potential PET-MAD (103 atoms): 1,692 s on 16 vCPUs (AMD EPYC).", "a search for a step's saddles with the learned potential PET-MAD (103 atoms): 701 s on 16 vCPUs (AMD EPYC).", "rev-vdW-DF2 search for a saddle and its ends in our DFT code, with the learned potential PET-MAD choosing the steps (103 atoms): 526 s on 16 vCPUs (AMD EPYC).", "rev-vdW-DF2 relaxation of a slab in our DFT code (80 atoms): 40 s on 16 vCPUs (Intel Xeon).", "rev-vdW-DF2 single point on a slab in our DFT code, with a search for lower electronic states, 3 runs (80 to 103 atoms): 38 to 545 s each on 16 vCPUs (Intel Xeon).", "r²SCAN+rVV10 single point on a slab in our DFT code, with a search for lower electronic states, 2 runs (80 to 103 atoms): 166 to 477 s each on 16 vCPUs (AMD EPYC, Intel Xeon).", "optB88-vdW single point on a slab in our DFT code, with a search for lower electronic states, 2 runs (80 to 103 atoms): 35 to 175 s each on 16 vCPUs (AMD EPYC, Intel Xeon).", "RPBE single point on a slab in our DFT code, with a search for lower electronic states, 2 runs (80 to 103 atoms): 28 to 66 s each on 16 vCPUs (AMD EPYC, Intel Xeon).", "searches for saddles and their ends with a learned potential, and not DFT (103 atoms): 33 s on one shared H100.", "rev-vdW-DF2 force constants of an adsorbate by finite differences in our DFT code, 4 runs (103 atoms): 659 to 1,637 s each on 16 vCPUs (AMD EPYC)."]}